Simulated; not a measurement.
{"formula": "AgGaPoSe", "space_group": "I2_12_12_1", "property": "spin–orbit splittings at the band edges", "method": {"name": "r²SCAN with spin–orbit coupling", "program": "dft", "known_error": "In our tests on 11 semiconductors with no atom heavier than tellurium, r²SCAN's split-off energies were typically 5% under the measured ones (in Carrier and Wei, arXiv:cond-mat/0403409), while its gaps are usually too narrow, and its spin splittings have had only one test against measurement (Sakano et al., arXiv:1205.3005)."}, "notes": ["The bands, and so the gap, were made self-consistent with spin–orbit coupling, with no atom moved.", "The remaining notes are on the crystal's structure and ground state.", "Nearly all the compounds of Po from which the hull is built are copies of like elements' compounds, so a missing competing phase is likelier than usual.", "Without spin–orbit coupling, the gap in r²SCAN+rVV10 of a compound of Pb, Bi or Po can be far wider than the real one, as it is in PbTe and Bi₂Te₃.", "With spin–orbit coupling a gap in r²SCAN+rVV10 is usually too narrow, so it needn't be nearer the real one than the gap without."], "structure": {"cell": {"a": 5.981, "b": 6.476, "c": 11.697}, "sites": [["Ag", "4c", 0, 0.25, 0.0874], ["Ga", "4c", 0, 0.25, 0.6224], ["Po", "4a", 0.7581, 0, 0.25], ["Se", "4b", 0.25, 0.9535, 0]], "relaxed_in": "r²SCAN+rVV10", "starting_structure": "a guess, made by putting other elements into another crystal's structure, with its cell estimated from like compounds, by learned potentials and a fit to DFT's volumes"}, "values": {"r²SCAN_gap_without_the_coupling_eV": 0.34, "r²SCAN_gap_with_the_coupling_eV": 0.0}, "ground_state": {"method": "r²SCAN+rVV10", "program": "dft", "energy_above_hull_meV_per_atom": 63, "magnetic_order": "none"}, "notes_on_the_results": {"notes": ["With the coupling any gap is under 0.05 eV in this functional, so there are no band edges to tell of.", "HSE06 with the coupling keeps a gap, of 0.19 eV."]}, "run_times": {"this_property": ["r²SCAN single point, 2 runs (8 atoms): 41 s (48 k-points) and 1.9 min (200 k-points) on 4 vCPUs (Intel Xeon).", "r²SCAN single point with band energies, 3 runs (8 atoms, 120 k-points): from 33 s (bands at 18 k-points) to 2.4 min (bands at 102 k-points) on 4 vCPUs (Intel Xeon), summing to 4.0 min.", "r²SCAN+SOC single point with band energies (8 atoms, 72 k-points, with a search for the band edges over many further k-points): 4.8 min on 16 vCPUs (Intel Xeon).", "Together these used 1.7 vCPU-hours."]}}